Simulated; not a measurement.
{"formula": "La2ScNi9", "space_group": "R-3m", "property": "Bader charges", "method": {"name": "r²SCAN, with Bader's analysis of the density", "program": "our DFT code", "known_error": "In our tests on over 100 crystals, our DFT code's and VASP's mean charges of an element differed by 0.01 e in the median, and by about 0.3 e at most, in perchlorates, where our DFT code's match a calculation with all the electrons."}, "notes": ["Sites are numbered by element in the order of the structure's list, and are given only where an element's atoms differ by 0.05 e or more.", "A Bader charge is not an oxidation state: in a salt it's usually smaller, and in an alloy it also counts how the atoms share the space.", "Our own script averages the atoms' charges, and gives any maximum of the density on a bond between two like atoms of a non-metal or metalloid to those atoms.", "Electrons between the atoms, as in an electride, count as an atom's unless the density has a maximum there."], "caution": "The crystal's structure or ground state is in some doubt; see the notes after the results.", "values": {"mean_charges_e": {"La": 1.13, "Sc": 1.65, "Ni": -0.43}, "charges_of_unlike_sites_e": {"Ni1": -0.56, "Ni2": -0.34, "Ni3": -0.45}, "mean_basin_volumes_Å3": {"La": 19.3, "Sc": 11.2, "Ni": 13.6}}, "structure": {"cell": {"a": 4.89, "c": 24.987}, "sites": [["La", "6c", 0, 0, 0.1359], ["Sc", "3a", 0, 0, 0], ["Ni", "3b", 0, 0, 0.5], ["Ni", "6c", 0, 0, 0.3329], ["Ni", "18h", 0.1663, 0.8337, 0.4104]], "relaxed_in": "r²SCAN", "starting_structure": "a calculated one from the Alexandria database"}, "ground_state": {"method": "r²SCAN", "program": "our DFT code", "energy_above_hull_meV_per_atom": 53, "magnetic_order": "antiferromagnetic", "kind_of_order_is_decided_in_this_method": false}, "notes_on_the_results": {"notes": ["The remaining notes are on the crystal's structure and ground state.", "The magnetic order is undecided, since the lowest states are too close to rank with confidence. DFT often gives a metal weak moments that the real one lacks, so this one's may not be real."]}, "run_times": {"this_property": ["Our DFT code, r²SCAN single point with Bader charges (24 atoms, 256 k-points, spin-polarised): 4.1 min on 16 vCPUs (Intel Xeon)."]}}